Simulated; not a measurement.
{"subject": "Diffusion of one Pt adatom on TiN(111), with a full layer of O in the places of the next N", "series": ["Adatoms on TiN(111), with a full layer of O in the places of the next N, in which the adatom changes"], "substrate": "The cell has Ti₄₈N₃₆O₂₄ and one adatom, in 10.35 × 10.35 Å at 120°, and is 24.7 Å high. The slab was cut from the bulk crystal, with 7 atomic layers, of which 4 are Ti. The lowest 3 are held at the bulk's places. A held layer of O covers its back. Its lattice constants are r²SCAN+rVV10's. The full, ordered layer is an idealised ending. The clean slab was relaxed in each semilocal method, also from one random shake, which found nothing lower by over 0.02 eV.", "method": {"r²SCAN+rVV10": "Plane-wave PAW in the DFT code, with a cutoff of 570 eV (the middle of a smooth one), 3 × 3 k-points centred on Γ, Gaussian smearing of 0.15 eV extrapolated to zero, and a dipole correction. Sites and saddles were run without spin, unless a test of each found a lower magnetic state. Each site and saddle is converged to 0.03 eV/Å on DFT's own forces, and each saddle's DFT curvature along its path is negative or nearly zero, unless a doubt says otherwise. Forces had an SCF tolerance of 1e-6 eV an atom, which is looser than the default. Each energy had the default, and the program's search for lower electronic states.", "rev-vdW-DF2": "Converged in the same way in the same cell, with a cutoff of 510 eV. Its points began at r²SCAN+rVV10's, and it had no search of its own for other sites or paths.", "RPBE": "Converged in the same way in the same cell, with a cutoff of 510 eV. r²SCAN+rVV10's points didn't give its barriers, so it had a search of its own, from those paths.", "search": "The learned potential PET-MAD-S v1.6.0, corrected to this case's 22 r²SCAN+rVV10 points, proposed the structures. From 6 unlike places it found 3 sites and traced 6 paths between sites. Exchange with the surface's atoms isn't covered. Every energy here is DFT's, but which sites a saddle joins, and the stability of each point in other directions, rest on that corrected potential.", "left_out": "The energies have no zero-point or thermal part, and no spin–orbit coupling. The cell is neutral, and the surface has no defects but those named."}, "known_errors": ["Against 87 measured barriers on flat faces, mostly of metals, r²SCAN+rVV10's median error is 26% (0.08 eV), more often too high than too low, which misses our mark of 20%. Between cases that share an adatom or a substrate and differ by over 0.1 eV, it has the right order in 169 of 186 pairs, with a mean error of 47% of the mean difference. The measurements have errors too, and those of different laboratories sometimes differ severalfold. Only 9 of them aren't on metals (Ge(001), Si(001), TiO2(110), graphene), and there the median error is 31% (0.09 eV), or 26% in PBEsol.", "Against 26 measured adsorption energies of metal atoms, nearly all on metals, r²SCAN+rVV10's median error is 26% (0.53 eV; always guessing the measured median gives 15%), and it binds too strongly in 21. That misses our mark of 10%.", "A harder search from other starts, begun on another potential, was made for 19 random cases of this sort (4 slower ones, on the less symmetric faces above all, had not ended, and may do worse). It changed 1 of 18 barriers by over 0.03 eV (+0.12 eV), and 3 more had a value in only one of the searches. Rearranged structures are only met by chance, and it met one over 0.1 eV below the usual search's lowest in 4 of those cases. In one its lowest site was 0.1 eV (3%) lower.", "Thicker or wider slabs of this sort weren't tried with an adatom."], "meanings": "An adsorption energy is from the clean slab and the free atom, and is negative where the atom binds. A barrier for hopping is the highest saddle on the lowest route that was found from the adatom's lowest site to a copy of it, less that site's energy. A structure counts as rearranged, and not as a site, if an atom of the slab has left its place, or if the adatom lies over 2 Å below where it would touch the slab from above (by covalent radii).", "doubts": ["Some of these results are doubtful; see the notes after them."], "energies_eV": {"barrier for hopping, in the easiest direction": {"r²SCAN+rVV10": 0.329, "rev-vdW-DF2": 0.271, "RPBE": 0.33}, "adsorption energy": {"r²SCAN+rVV10": -1.985, "rev-vdW-DF2": -1.982, "RPBE": -0.926}}, "agreement_between_methods": ["The barrier for hopping spans 0.059 eV among these 3 methods, or 19% of their mean size.", "The adsorption energy spans 1.059 eV among these 3 methods, or 65% of their mean size.", "They agree on the sign of each energy that more than one of them gives."], "rates_per_second": {"about": "At 25, 100, 250 and 400 °C, for crossing one copy of that saddle from the site that its barrier counts from, by transition-state theory with no tunnelling or recrossing. Every method takes r²SCAN+rVV10's prefactors, which treat the adatom alone, on a held slab, as a quantum harmonic oscillator. The prefactors haven't been checked against measurements, and an error of 0.1 eV in a barrier changes a rate 49-fold at 25 °C and 5.6-fold at 400 °C.", "hopping, in the easiest direction": {"prefactor": "9.5e12, 9.5e12, 9.4e12, 9.4e12 (from vibrations of 2.8, 4.2 and 5.1 THz at the site, and 1.2 and 5.2 THz across the saddle)", "r²SCAN+rVV10": "2.6e7, 3.4e8, 6.4e9, 3.2e10", "rev-vdW-DF2": "2.5e8, 2.1e9, 2.3e10, 8.8e10", "RPBE": "2.5e7, 3.3e8, 6.2e9, 3.2e10", "fastest_over_slowest": "9.9, 6.3, 3.7, 2.8"}}, "routes_in_r²SCAN+rVV10": {"barrier for hopping, in the easiest direction": "Routes of this height span the whole plane. On the corrected potential one of them has 4 moves, of 0.5, 1.1, 1.4 and 1.1 Å, and advances by (0.0, -3.0) Å."}, "sites_and_saddles_in_r²SCAN+rVV10": {"lowest site": {"nearest_neighbours_A": "1 O at 1.97, 1 O at 2.10, 1 Ti at 2.36, 1 Ti at 2.57", "height_over_the_clean_slab's_outermost_atom_A": 0.93, "most_displaced_atom_of_the_slab": "O, by 0.90 Å", "adatom's_Bader_charge_e": 0.19, "adatom's_Hirshfeld_moment_muB": 0.0, "change_in_the_work_function_eV": -0.48, "atoms_around_the_adatom_A": "Pt 0.00 0.00 0.00; O -0.10 -1.92 -0.40; O 0.18 1.94 -0.76; Ti 1.12 0.34 -2.05; Ti -1.49 -1.28 -1.66; O -2.56 0.26 -0.93; Ti -1.52 1.69 -1.81; O 2.82 0.29 -0.95; N -0.72 0.26 -3.06; Ti 1.00 -2.79 -1.76; N 1.87 -1.24 -3.07; O -2.52 -2.78 -0.92; Ti 1.01 3.31 -1.82; O 2.75 -2.72 -0.91; N 1.90 1.80 -3.14; N -0.71 -2.72 -3.04; O -2.43 3.23 -0.92; Ti 3.56 -1.24 -1.83"}, "saddle of the hop": {"energy_over_the_lowest_site_eV": 0.329, "nearest_neighbours_A": "1 O at 1.91, 1 Ti at 2.75, 1 Ti at 2.76", "height_over_the_clean_slab's_outermost_atom_A": 1.54, "most_displaced_atom_of_the_slab": "O, by 0.21 Å", "adatom's_Bader_charge_e": 0.18, "adatom's_Hirshfeld_moment_muB": 0.0, "change_in_the_work_function_eV": -0.76, "adatom's_rough_share_of_the_motion_along_the_path": 0.84, "atoms_around_the_adatom_A": "Pt 0.00 0.00 0.00; O 0.59 0.99 -1.52; Ti -1.25 0.74 -2.34; Ti 1.29 -0.72 -2.34; O -2.21 -0.75 -1.54; O 0.48 -2.30 -1.54; O -2.10 2.32 -1.53; O 3.07 -0.66 -1.53; Ti -1.26 -2.19 -2.53; N -0.37 -0.66 -3.65; Ti 1.40 2.41 -2.57; O 0.49 3.83 -1.56; O 3.09 2.33 -1.56"}, "other site 1": {"energy_over_the_lowest_site_eV": 0.195, "nearest_neighbours_A": "1 O at 1.94, 1 Ti at 2.51", "height_over_the_clean_slab's_outermost_atom_A": 1.73, "most_displaced_atom_of_the_slab": "Ti, by 0.30 Å", "adatom's_Bader_charge_e": 0.15, "adatom's_Hirshfeld_moment_muB": 0.0, "change_in_the_work_function_eV": -0.72, "atoms_around_the_adatom_A": "Pt 0.00 0.00 0.00; O -0.50 0.85 -1.67; Ti 0.44 -0.77 -2.35; O 2.25 -0.79 -1.72; O -0.44 -2.34 -1.72; O 2.18 2.22 -1.73; O -3.02 -0.78 -1.73; Ti 0.47 2.27 -2.73; Ti -2.21 0.73 -2.73; Ti 3.03 0.74 -2.69; Ti -2.16 -2.25 -2.69; N 1.29 0.70 -3.85; N -1.25 -0.77 -3.85; O -0.43 3.73 -1.73; O -3.02 2.23 -1.73"}}, "in_the_other_searches": {"RPBE": {"lowest site": {"nearest_neighbours_A": "1 O at 1.98, 1 O at 2.12, 1 Ti at 2.41, 1 Ti at 2.59", "size_of_the_adatom's_moment_muB": 0.0}, "saddle of the easiest hop": {"nearest_neighbours_A": "1 O at 1.91, 1 Ti at 2.45", "size_of_the_adatom's_moment_muB": 0.0}}}, "clean_surface": {"work_function_eV": {"r²SCAN+rVV10": 5.64, "rev-vdW-DF2": 5.91, "RPBE": 5.61}, "top_layer's_d_band_centre_from_the_Fermi_level_eV": {"r²SCAN+rVV10": {"Ti": 0.68}}}, "free_atom": {"moment_muB": {"r²SCAN+rVV10": 2.0, "rev-vdW-DF2": 2.0, "RPBE": 2.0}, "has_fractional_occupations_in": ["rev-vdW-DF2"]}, "notes_on_the_results": {"doubts": ["The search met a structure in which the atom has gone beneath the surface, or displaced or reacted with its atoms, and which is 1.87 eV lower in RPBE. So any barriers are those of a metastable adatom, and the barrier to that structure, which wasn't calculated, may be lower."]}, "run_times": ["r²SCAN+rVV10 relaxation of a clean slab (108 atoms): 578 s on 16 vCPUs (AMD EPYC).", "search for sites and paths on the learned potential PET-MAD-S v1.6.0 (109 atoms): 156 s on 8 vCPUs (AMD EPYC).", "r²SCAN+rVV10 single points that steer the search in the DFT code, 3 runs (109 atoms): 515 to 655 s each on 16 vCPUs (Intel Xeon, Intel Xeon Platinum 8488C).", "search for sites and paths on the learned potential PET-MAD-S v1.6.0, corrected to the DFT points so far, 5 runs (109 atoms): 350 to 504 s each on 8 vCPUs (AMD EPYC).", "r²SCAN+rVV10 points that settle a minimum, and its search for lower states, in the DFT code, 2 runs (109 atoms): 938 to 1,140 s each on 16 vCPUs (AMD EPYC, Intel Xeon 6975P-C).", "r²SCAN+rVV10 points that settle a saddle, and its search for lower states, in the DFT code, 2 runs (109 atoms): 1,129 to 2,675 s each on 16 vCPUs (Intel Xeon).", "r²SCAN+rVV10 single point of a clean slab, with the search for lower states, in the DFT code (108 atoms): 621 s on 16 vCPUs (AMD EPYC).", "r²SCAN+rVV10 states of a free atom in the DFT code (1 atoms): 323 s on 8 vCPUs (AMD EPYC).", "r²SCAN+rVV10 single points for the adatom's vibrations in the DFT code, 2 runs (109 atoms): 612 to 704 s each on 16 vCPUs (AMD EPYC, Intel Xeon).", "rev-vdW-DF2 relaxation of a clean slab, 2 runs (108 atoms): 31 to 286 s each on 16 vCPUs (AMD EPYC).", "rev-vdW-DF2 single point of a clean slab, with the search for lower states, in the DFT code (108 atoms): 261 s on 16 vCPUs (AMD EPYC).", "rev-vdW-DF2 states of a free atom in the DFT code (1 atoms): 52 s on 8 vCPUs (AMD EPYC).", "rev-vdW-DF2 points that settle a saddle, and its search for lower states, in the DFT code, 2 runs (109 atoms): 451 to 683 s each on 16 vCPUs (AMD EPYC).", "rev-vdW-DF2 points that settle a minimum, and its search for lower states, in the DFT code, 2 runs (109 atoms): 547 to 691 s each on 16 vCPUs (Intel Xeon).", "RPBE relaxation of a clean slab, 2 runs (108 atoms): 24 to 261 s each on 16 vCPUs (AMD EPYC).", "RPBE single point of a clean slab, with the search for lower states, in the DFT code (108 atoms): 226 s on 16 vCPUs (AMD EPYC).", "RPBE states of a free atom in the DFT code (1 atoms): 31 s on 8 vCPUs (AMD EPYC).", "RPBE points that settle a saddle, and its search for lower states, in the DFT code, 3 runs (109 atoms): 252 to 626 s each on 16 vCPUs (AMD EPYC, AMD EPYC 9755).", "RPBE points that settle a minimum, and its search for lower states, in the DFT code, 2 runs (109 atoms): 523 to 878 s each on 16 vCPUs (Intel Xeon, Intel Xeon 6975P-C).", "RPBE single points that steer the search in the DFT code (109 atoms): 215 s on 16 vCPUs (AMD EPYC 9755)."]}